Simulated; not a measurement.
{"formula": "Ni2Hf0.75Ta0.25Al", "space_group": "Fm-3m", "property": "random alloy", "of": {"alloy": "Ni2Hf1-xTaxAl", "x": 0.25}, "method": {"name": "r²SCAN on a special quasirandom cell of 64 atoms, at 0 K and without the entropy of mixing", "program": "The DFT code, and icet 4.0 for the arrangement", "known_error": "We have no test on such alloys, and in our tests on eight alloys of two metals, the mixing energy missed the measured or fitted one by 17 meV per atom on average, and by 48 in Cu–Au."}, "notes": ["Neither end member was found to have moments, and the cell was calculated without spin.", "The cell holds only 4 Ta atoms, so it is a rough stand-in for a random alloy.", "The distances are means over each shared site's 8 nearest atoms."], "values": {"mixing_energy_meV_per_atom": -4.9, "interaction_parameter_eV_per_shared_site": -0.104, "formation_energy_eV_per_atom": -0.6, "density_g_per_cm3": 9.86, "volume_Å3_per_atom": 13.62, "volume_above_vegards_law_percent": 0.1, "mean_nearest_neighbour_distances_Å": {"Ni–Hf": 2.63, "Ni–Ta": 2.54}}, "structure": {"cell": {"a": 6.018}, "sites": [["Ni", "8c", 0.25, 0.25, 0.25], [{"Hf": 0.75, "Ta": 0.25}, "4a", 0, 0, 0], ["Al", "4b", 0.5, 0.5, 0.5]], "relaxed_in": "r²SCAN", "starting_structure": "one between the relaxed Ni2HfAl and Ni2TaAl, both begun in the structure of Ni2HfAl, which is a calculated one from the Materials Project"}, "ground_state": {"method": "r²SCAN", "program": "dft", "energy_above_hull_meV_per_atom": 11}, "notes_on_the_results": {"notes": ["Among measured and predicted phases the hull is of Ni2HfAl (P6_3/mmc) and Ni2TaAl (P6_3/mmc), and lies 16 meV per atom below the end members in this structure, from which the mixing energy is taken.", "The mixing energy takes the end members on the cell's own k-points, and would be −4.7 meV per atom with them on their usual meshes. In our tests on small cells of metals, the k-points left errors of up to 4 meV per atom in the mixing energy.", "The structure is the supercell's average, in Ni2HfAl's symmetry, and the atoms lie up to 0.12 Å from its sites. A learned potential took the relaxation's first steps, and DFT finished it.", "The formation energy is relative to ferromagnetic fcc Ni, hcp Hf, bcc Ta and fcc Al."]}, "run_times": {"this_property": ["r²SCAN single point, 15 runs: from 3 s (4 atoms, 6×6×6 k-mesh, spin-polarised) to 17 s (8 atoms, 256 k-points, spin-polarised, light settings) on 4 vCPUs, summing to 1.8 min.", "r²SCAN relaxation, 2 runs (4 atoms): 4 s (9×9×9 k-mesh, 3 steps) and 7 s (16×16×16 k-mesh, 4 steps) on 4 vCPUs.", "r²SCAN single point with band energies (4 atoms, 9×9×9 k-mesh, bands at 132 k-points): 6 s on 4 vCPUs (Intel Xeon 6975P-C).", "r²SCAN single point with density of states (4 atoms, 14×14×14 k-mesh): 5 s on 4 vCPUs (AMD EPYC 9R45).", "r²SCAN+SOC single point with density of states (4 atoms, 14×14×14 k-mesh): 17 s on 4 vCPUs (Intel Xeon 6975P-C).", "The learned potential PET-OMat, first guess at the structure, which DFT may not use (4 atoms): 8 s on 4 vCPUs (AMD EPYC).", "r²SCAN single point, 13 runs: from 5 s (4 atoms, 9×9×9 k-mesh, light settings) to 20 s (8 atoms, 432 k-points, spin-polarised, light settings) on 4 vCPUs (AMD EPYC), summing to 1.9 min.", "r²SCAN single point (64 atoms, 5×5×5 k-mesh): 5.8 min on 16 vCPUs (AMD EPYC).", "r²SCAN relaxation, 2 runs (4 atoms, 5 steps): 8 s (9×9×9 k-mesh) and 15 s (16×16×16 k-mesh) on 4 vCPUs (AMD EPYC).", "r²SCAN relaxation (64 atoms, 48 k-points, 5 steps): 4.8 min on 16 vCPUs (AMD EPYC).", "r²SCAN single point with band energies (4 atoms, 1,024 k-points, bands at 145 k-points): 8 s on 4 vCPUs (AMD EPYC).", "The learned potential PET-MAD, relaxations of the shaken end members, with the choice of their supercell (64 atoms): 38 s on 4 vCPUs (AMD EPYC).", "icet and the learned potential PET-MAD, search for a special quasirandom structure, and its relaxation to start DFT from (64 atoms): 23 s on 4 vCPUs (AMD EPYC).", "Together these used 3.2 vCPU-hours.", "Of these, the runs added for a random alloy's supercell (methods run: r²SCAN, a learned potential) used 3.2 vCPU-hours.", "A calculation may also rest on runs that weren't added for it.", "Its runs, timed or not, include those on its pure end members."]}}